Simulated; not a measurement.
{"formula": "AgBiS2", "space_group": "R-3m", "property": "point defect", "of": {"defect": "Ag on Bi's site"}, "method": {"name": "r²SCAN supercell at one k-point, searched from several starting structures in PBEsol, corrected for its size, and set against HSE06's band edges", "program": "VASP 6.6.1, with our DFT code for the band edges and the permittivity, and pydefect 0.10.1 for the correction"}, "notes": ["Charges from 0 to −4 were calculated, in a supercell of 48 atoms whose images lie 10.5 Å apart. There, at one mean-value k-point, away from Γ, VASP relaxed 18 defect structures with PBEsol, and then, with r²SCAN, the best at each charge that the defect held. A relaxation stops, often at its first step in the second functional, once it is predicted to gain under 4 meV more in the first or 8 meV in the second, and that gain is counted. One that runs out of steps may have up to 50 meV left. The size correction (after Kumagai and Oba) uses a static permittivity of 34 to 116 by axis.", "Each charge's spin was chosen at a k-point that splits degenerate levels, and in PBEsol unless another came close there, so a higher one may be the true one. Only the nearest neighbours are listed, so longer bonds may be left out.", "The remaining notes are on the crystal's structure and ground state.", "A measured crystal that otherwise matches it is reported with a distortion to a lower symmetry, which the calculated one lacks.", "A real form can lie above another if it is made at high pressure or temperature. DFT can also misrank two forms, as r²SCAN puts rutile above anatase, and hcp Co above bcc.", "r²SCAN puts Cu's and Ag's filled d levels too high, so such a compound's gap is typically 0.6 to 1.1 eV too narrow, and can close.", "With spin–orbit coupling a gap in r²SCAN is usually too narrow, so it needn't be nearer the real one than the gap without."], "caution": "Some of these results are doubtful; see the notes after them.", "structure": {"cell": {"a": 4.027, "c": 19.014}, "sites": [["Ag", "3a", 0, 0, 0], ["Bi", "3b", 0, 0, 0.5], ["S", "6c", 0, 0, 0.2524]], "relaxed_in": "r²SCAN", "starting_structure": "a measured one from the Crystallography Open Database"}, "values": {"host_band_gap_eV": 1.11, "stable_charges": [0, -1, -2], "further_charges_may_be_stable": true, "transition_levels": [{"charges": "0/-1", "above_valence_band_eV": 0.0, "below_conduction_band_eV": 1.11, "kind": "shallow acceptor"}, {"charges": "-1/-2", "above_valence_band_eV": 0.0, "below_conduction_band_eV": 1.1, "kind": "shallow acceptor"}], "formation_energy_with_fermi_level_at_valence_band_top_eV": {"0": 1.24, "-1": 1.24, "-2": 1.24}, "formation_energy_with_fermi_level_in_mid_gap_eV": 0.13, "growth_for_these_energies": {"favours_the_defect": "most", "chemical_potentials_from_elements_at_0_K_eV": {"Ag": -0.17, "Bi": -1.03}, "in_equilibrium_with": ["the phases into which the crystal would decompose, in its place", "solid Ag₂S from the Materials Project", "solid AgBi₃S₅ from the Materials Project", "solid AgS₂ (structure by analogy)"]}, "opposite_growth": {"chemical_potentials_from_elements_at_0_K_eV": {"Ag": 0.0, "Bi": -0.52}, "in_equilibrium_with": ["the phases into which the crystal would decompose, in its place", "elemental Ag", "solid Ag₂S from the Materials Project", "solid AgBi₃S₅ from the Materials Project"], "adds_to_formation_energy_eV": 0.34}}, "ground_state": {"method": "r²SCAN", "program": "our DFT code", "energy_above_hull_meV_per_atom": 10, "magnetic_order": "none"}, "notes_on_the_results": {"notes": ["Aligned by the mean electrostatic potential, HSE06's valence-band top lies 0.33 eV below r²SCAN's, and its conduction-band bottom level with r²SCAN's, whose gap is 0.77 eV with the supercell's settings. These values leave out spin–orbit coupling, which narrows the ground state's gap by 0.42 eV. Unless it is said below, a deep level stays put while those edges move, so its depth changes by that edge's shift.", "The level (0/−1) is shallow: no deeper state of its hole was found by a search that began in PBEsol, and a hydrogen-like model with a calculated band mass of 0.31 free-electron masses binds it by under 0.01 eV. The level (−1/−2) is shallow: no deeper state of its hole was found by a search that began in PBEsol, and a hydrogen-like model with a calculated band mass of 0.31 free-electron masses binds it by under 0.01 eV.", "At a charge of −2, it has 3 S at 2.49 to 2.53 Å and 3 Ag at 2.97 to 3.03 Å, where Bi had 6 S at 2.84 Å (of which 3 S are now 3.94 to 4.02 Å away), and lies 1.5 Å off the site.", "At a charge of 0 it or the atoms near it can rearrange, but the best such structure that was found misses being stable by 0.32 eV where it comes nearest: it has 4 S at 2.49 to 2.51 Å, where Bi had 6 S at 2.84 Å (of which 2 S are now 3.19 Å away).", "These energies put the crystal 8 meV per atom above its competing phases of other formulas, which is within the functional's error, so it is taken as level with them, which narrows the chemical potentials' range or fixes them.", "Where Ag has a partly filled d or f shell, its levels are less sure, since r²SCAN misplaces such a shell. No run was made at a positive charge, since the search stops where PBEsol shows no level of the defect's own for more holes, so such a state isn't ruled out.", "With the Fermi level less than 0.49 eV below the conduction-band bottom its energy is below zero, so it would form until it had pushed the Fermi level back.", "The remaining notes are on the crystal's structure and ground state.", "The crystal's relaxation began in space group P-3m1 with 12 atoms in the primitive cell, and ended within 0.03 Å of the higher symmetry of space group R-3m.", "The crystal lies 10 meV per atom above another structure of this formula, one from our own calculations in space group P3_121."], "on_the_method": {"known_error": "This sort of defect wasn't checked systematically, but donors' levels deeper than 0.1 eV were 0.4 eV from measured ones on average, and anion vacancies' 0.6 eV; formation energies were 0.5 eV off for Schottky and Frenkel pairs, nearly all in halides, and a like calculation of neutral oxygen vacancies was 0.8 eV off."}}, "run_times": {"this_property": ["Our DFT code, r²SCAN single point (4 atoms, 108 k-points): 5 s on 4 vCPUs (AMD EPYC).", "Our DFT code, HSE06 single point with band energies (4 atoms, 196 k-points, bands at 6 k-points): 70 s on 16 vCPUs (AMD EPYC).", "Our DFT code, HSE06 single point (4 atoms, 196 k-points): 15 s on 16 vCPUs (AMD EPYC).", "Our DFT code, r²SCAN single point with band energies (4 atoms, 196 k-points, bands at 4 k-points): 6 s on 4 vCPUs (AMD EPYC).", "Our DFT code, r²SCAN DFPT Γ-point phonons, permittivity and Born charges with their ground state (4 atoms, 196 k-points, 784-point k-mesh for the density and further k-points of its own for the field's response): 71 s on 4 vCPUs (AMD EPYC).", "Our DFT code, r²SCAN DFPT Γ-point phonons with their ground state (4 atoms, 864 k-points): 16 s on 16 vCPUs (AMD EPYC).", "pydefect, finite-size charge corrections, 16 runs: 2 s each on 4 vCPUs, summing to 32 s.", "Its runs, timed or not, include those on the perfect crystal, and any on an element, but not those behind its hull of competing phases."]}}